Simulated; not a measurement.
{"formula": "Tl4PbU3O12", "space_group": "Im-3m", "property": "orbital make-up of the electronic states", "method": {"name": "r²SCAN, with Löwdin's projections of the states", "program": "our DFT code", "known_error": "In our tests on 61 crystals, our DFT code and VASP agreed within 0.05 eV on a centre and 1 point on a share nine times in ten, but another choice of orbitals often changes a share by 10 to 60% of itself, and typically moves a centre by 0.1 eV, or by 0.3 for an early metal's d and 0.7 for a metal's p."}, "notes": ["Our DFT code projects the states on free atoms' orbitals, made orthogonal by Löwdin's method, and our own script averages over energy, so counts and shares are approximate.", "A shell's centre is the mean energy of the middle 80% of its filled states, over all its element's atoms, and its marks are the means around their 10% and 90% points. Its count includes its share of the bonds, so a formally empty shell has one too.", "What a shell has below the lowest energy that is counted, as in the 2s bands of N, O and F, is left out, so its count can be short.", "Energies are from the valence-band top, and states are counted down to −12 eV, or −17 for Tl 6s and Pb 6s. A shell may have gaps between its marks, so its centre is a mean and needn't be a level. Weight in a distant band can pull a mark far out, and the centre too.", "In reality the 5f states of U are much changed by spin–orbit coupling and by correlation, which are left out, so their figures are only a rough guide.", "The shares of the highest filled and the lowest empty state are means over any states that are degenerate with them. Those within 0.3 eV can differ, since a flatter band nearby can outweigh that state.", "The rest of the states lies in shells that aren't named, such as most elements' outer s, or in no orbital, as between the atoms. Most metals' empty p shells aren't projected on, so their neighbours' counts and shares take in part of that weight.", "The d shell of U is wide enough to take in part of the neighbours' states, so its weight in the filled states can be too high.", "These states are calculated without spin–orbit coupling, which would split Pb 6p and Tl 6p.", "The remaining notes are on the crystal's structure and ground state.", "Where empty 5f levels set the gap, that in r²SCAN can be far narrower than a hybrid functional's, and we haven't tested it against measurement.", "With spin–orbit coupling a gap in r²SCAN is usually too narrow, so it needn't be nearer the real one than the gap without."], "structure": {"cell": {"a": 8.78}, "sites": [["Tl", "8c", 0.25, 0.25, 0.25], ["Pb", "2a", 0, 0, 0], ["U", "6b", 0, 0.5, 0.5], ["O", "12d", 0.25, 0, 0.5], ["O", "12e", 0.2807, 0, 0]], "relaxed_in": "r²SCAN", "starting_structure": "a calculated one from the Alexandria database"}, "values": {"filled_shells": {"Tl 6s": {"electrons_per_atom": 1.8, "centre_eV": -3.09, "lower_mark_eV": -5.2, "upper_mark_eV": -0.8}, "Tl 6p": {"electrons_per_atom": 0.5, "centre_eV": -3.01, "lower_mark_eV": -5.2, "upper_mark_eV": -1.0}, "Pb 6s": {"electrons_per_atom": 1.8, "centre_eV": -5.23, "lower_mark_eV": -7.9, "upper_mark_eV": -0.1}, "Pb 6p": {"electrons_per_atom": 0.9, "centre_eV": -3.8, "lower_mark_eV": -5.2, "upper_mark_eV": -1.5}, "U 6d": {"electrons_per_atom": 1.8, "centre_eV": -3.78, "lower_mark_eV": -5.2, "upper_mark_eV": -2.1}, "U 5f": {"electrons_per_atom": 2.5, "centre_eV": -2.16, "lower_mark_eV": -3.4, "upper_mark_eV": -0.6}, "O 2p": {"electrons_per_atom": 4.6, "centre_eV": -2.37, "lower_mark_eV": -4.3, "upper_mark_eV": -0.8}}, "shares_within_0.3_eV_of_the_valence_band_top_percent": {"O 2p": 46, "U 5f": 24, "Pb 6s": 15, "Tl 6s": 5, "U 6d": 2, "Tl 6p": 1, "the rest": 6}, "shares_within_0.3_eV_of_the_conduction_band_bottom_percent": {"U 5f": 98, "Tl 6p": 1, "Tl 6s": 1}, "shares_of_the_highest_filled_state_percent": {"O 2p": 37, "U 5f": 34, "Pb 6s": 15, "Tl 6s": 4, "U 6d": 4, "the rest": 6}, "shares_of_the_lowest_empty_state_percent": {"U 5f": 97, "Tl 6p": 3}}, "ground_state": {"method": "r²SCAN", "program": "our DFT code", "energy_above_hull_meV_per_atom": 3, "magnetic_order": "none"}, "run_times": {"this_property": ["Our DFT code, r²SCAN single point with density of states (20 atoms, 4×4×4 k-mesh, 9×9×9 k-mesh for the density of states): 17 s on 16 vCPUs (Intel Xeon)."]}}